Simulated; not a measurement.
{"formula": "YOF", "space_group": "R-3m", "property": "a dopant's or impurity's charge states, levels and formation energy", "of": {"defect": "Au on Y's site"}, "series": ["Guests on Y's site in YOF (R-3m)", "Au on Y's site in different crystals"], "results": {"r²SCAN": {"method": {"name": "r²SCAN supercell at one k-point, searched from several starting structures in PBEsol, corrected for its size, and set against HSE06's band edges", "program": "VASP 6.6.1 for the supercells and the alignment of the band edges, and our DFT code for the host's permittivities, gap in HSE06 and competing phases, with our own scripts for the search, the relaxations and the size correction", "known_error": "As it's run here, against 33 measured levels of 4d and 5d metals on a site (21 in Si or Ge), this method was 0.18 eV off on average, or 14% of the gap (35% at worst), and mostly too high, where guessing mid-gap is 26% off. Any that it didn't find in the gap (5) count as at its edge. That passed our mark. The tests of the method as it's run here weren't blind: the calculation, and our rules for which values count, were refined after results on those cases had been seen, though nothing was fitted to them. Formation energies were checked only for 8 interstitial 3d metals in Si, and were 0.43 eV (16%) from measured ones on average, and mostly too low.", "formation_energies": "They are VASP's, all lowered by 0.06 eV, which is our DFT code's difference from it on single points at a charge of −2, each with its own elements. That is because VASP's PAW files here are lighter. At a charge of +4 the shifted energy still lies about 0.19 eV above our DFT code's."}, "values": {"host_band_gap_in_HSE06_eV": 6.64, "stable_charges": [0, -1, -2, -4], "further_charges_may_be_stable": true, "transition_levels": [{"charges": "0/-1", "above_valence_band_eV": 2.84, "below_conduction_band_eV": 3.8}, {"charges": "-1/-2", "above_valence_band_eV": 3.15, "below_conduction_band_eV": 3.49}, {"charges": "-2/-4", "above_valence_band_eV": 5.15, "below_conduction_band_eV": 1.49}], "formation_energy_with_fermi_level_at_valence_band_top_eV": {"0": 3.26, "-1": 6.1, "-2": 9.24, "-4": 19.54}, "formation_energy_with_fermi_level_in_mid_gap_eV": 2.61, "growth_for_these_energies": {"favours_the_defect": "most", "chemical_potentials_from_elements_at_0_K_eV": {"Au": 0.0, "Y": -8.27}, "in_equilibrium_with": ["elemental Au", "O₂ gas at 1000 K and 1 bar", "solid Y₃O₂F₅ (structure by analogy)"]}, "unpaired_electrons": {"0": 0, "-1": 1, "-2": 0, "-4": 0}, "capture_of_a_carrier": {"charge_before": -1, "captures": "electron", "zero_phonon_line_eV": 3.49, "relaxation_energy_eV": 1.67, "mean_phonon_energy_meV": 53, "huang_rhys_factor": 31.5, "classical_barrier_to_nonradiative_capture_eV": 0.49, "emission_peak_if_radiative_eV": 1.82, "emission_width_at_300_K_eV": 0.8}}, "bader_charges": {"method": "Bader's partition of r²SCAN's density in our DFT code, on VASP's structures and spins, in units of e. They are usually much smaller than formal charges.", "by_the_cell's_charge": {"+4": {"guest": 1.5, "atom_that_it_replaces": 2.29, "nearest_neighbours": [{"element": "O", "count": 3, "mean_charge": -1.06, "in_the_perfect_crystal": -1.44}, {"element": "F", "count": 2, "mean_charge": -0.73, "in_the_perfect_crystal": -0.85}]}, "+3": {"guest": 1.49, "atom_that_it_replaces": 2.29, "nearest_neighbours": [{"element": "O", "count": 3, "mean_charge": -1.07, "in_the_perfect_crystal": -1.44}, {"element": "F", "count": 2, "mean_charge": -0.73, "in_the_perfect_crystal": -0.85}]}, "+1": {"guest": 1.21, "atom_that_it_replaces": 2.29, "nearest_neighbours": [{"element": "O", "count": 3, "mean_charge": -1.17, "in_the_perfect_crystal": -1.44}, {"element": "F", "count": 1, "mean_charge": -0.73, "in_the_perfect_crystal": -0.85}]}, "0": {"guest": 1.2, "atom_that_it_replaces": 2.29, "nearest_neighbours": [{"element": "O", "count": 3, "mean_charge": -1.18, "in_the_perfect_crystal": -1.44}, {"element": "F", "count": 1, "mean_charge": -0.73, "in_the_perfect_crystal": -0.85}]}, "−1": {"guest": 0.82, "atom_that_it_replaces": 2.29, "nearest_neighbours": [{"element": "O", "count": 3, "mean_charge": -1.26, "in_the_perfect_crystal": -1.44}, {"element": "F", "count": 1, "mean_charge": -0.81, "in_the_perfect_crystal": -0.85}]}, "−2": {"guest": 0.37, "atom_that_it_replaces": 2.29, "nearest_neighbours": [{"element": "O", "count": 2, "mean_charge": -1.29, "in_the_perfect_crystal": -1.44}]}, "−4": {"guest": -0.65, "atom_that_it_replaces": 2.29, "nearest_neighbours": [{"element": "Y", "count": 3, "mean_charge": 2.2, "in_the_perfect_crystal": 2.29}, {"element": "O", "count": 4, "mean_charge": -1.41, "in_the_perfect_crystal": -1.44}, {"element": "F", "count": 3, "mean_charge": -0.85, "in_the_perfect_crystal": -0.85}]}}}, "second_code": {"method": "Our DFT code repeated the stable states in r²SCAN as single points on VASP's structures and spins, with its own PAW files and its own energies of the elements. It then searched each for a lower electronic state, with the spin free and the atoms held. The structures, the band edges, any change in a larger supercell and any hydrogen-like estimate are taken from the first calculation, so those aren't checked.", "levels_above_valence_band": {"(0/−1)": {"VASP_eV": 2.84, "dft_eV": 2.9, "difference_as_percent_of_the_gap": 0.9}, "(−1/−2)": {"VASP_eV": 3.15, "dft_eV": 3.15, "difference_as_percent_of_the_gap": 0.0}, "(−2/−4)": {"VASP_eV": 5.15, "dft_eV": 5.14}}, "formation_energy_from_the_elements_in_mid_gap": {"VASP_eV": 10.93, "dft_eV": 10.87, "difference_as_percent": -0.6}, "search_by_charge": {"+4": "It found no state more than 0.05 eV lower.", "+3": "It found no state more than 0.05 eV lower.", "+1": "It found no state more than 0.05 eV lower.", "0": "It found no state more than 0.05 eV lower.", "−1": "It found no state more than 0.05 eV lower.", "−2": "It found no state more than 0.05 eV lower.", "−4": "It found no state more than 0.05 eV lower."}}, "g0w0": {"method": "Our DFT code ran G₀W₀ from r²SCAN, without spin–orbit coupling, on the host's own cell, with a k-mesh of 8×8×4, and on the defect's closed shells, with the supercell's 66 sites and one k-point. A closed shell's quasiparticle gives the level with the atoms held, and our own code corrects that for the cell's size, taking its charge as a point. VASP's energy of the relaxation that follows is added where an electron leaves, and subtracted where one arrives. A level that takes several electrons at once is the mean of its steps. These levels weren't converged in the cell's size or checked against measurements, and a d or f level can depend strongly on the functional from which G₀W₀ starts.", "host's_gap_eV": 7.62, "levels": {"(0/−1)": {"r²SCAN's_level_as_percent_of_HSE06's_gap": 43, "G₀W₀'s_level_above_its_valence_band_eV": 3.05, "as_percent_of_its_gap": 40, "steps": [{"from_charge": 0, "to_charge": -1, "G₀W₀'s_level_with_the_atoms_held_eV": 4.75, "r²SCAN's_relaxation_energy_eV": 1.7}]}, "(−1/−2)": {"r²SCAN's_level_as_percent_of_HSE06's_gap": 47, "G₀W₀'s_level_above_its_valence_band_eV": 3.44, "as_percent_of_its_gap": 45, "steps": [{"from_charge": -2, "to_charge": -1, "G₀W₀'s_level_with_the_atoms_held_eV": 1.93, "r²SCAN's_relaxation_energy_eV": 1.51}]}}}}, "HSE06": {"method": {"name": "HSE06 supercell at one k-point, with the atoms relaxed from where r²SCAN left them after a search in PBEsol, and also from where the other hybrid did, and corrected for its size", "program": "Our DFT code, after the semilocal runs in VASP 6.6.1, with our own scripts for the search, the relaxations and the size correction", "known_error": "As it's run here, against 33 measured levels of 4d and 5d metals on a site (21 in Si or Ge), this method was 0.12 eV off on average, or 10% of the gap (32% at worst), and mostly too high, where guessing mid-gap is 26% off. Any that it didn't find in the gap (6) count as at its edge. That passed our mark. The tests of the method as it's run here weren't blind: the calculation, and our rules for which values count, were refined after results on those cases had been seen, though nothing was fitted to them."}, "values": {"host_band_gap_eV": 6.64, "stable_charges": null, "transition_levels": [{"charges": "+2/+1", "above_valence_band_eV": null, "below_conduction_band_eV": null}, {"charges": "+1/0", "above_valence_band_eV": null, "below_conduction_band_eV": null}, {"charges": "0/-1", "above_valence_band_eV": 2.89, "below_conduction_band_eV": 3.75}, {"charges": "-1/-2", "above_valence_band_eV": 3.11, "below_conduction_band_eV": 3.53}, {"charges": "-2/-4", "above_valence_band_eV": 5.32, "below_conduction_band_eV": 1.32}], "capture_of_a_carrier": {"charge_before": -1, "captures": "electron", "zero_phonon_line_eV": 3.53, "relaxation_energy_eV": 1.76, "mean_phonon_energy_meV": 56, "huang_rhys_factor": 31.6, "classical_barrier_to_nonradiative_capture_eV": 0.44, "emission_peak_if_radiative_eV": 1.76, "emission_width_at_300_K_eV": 0.83}}}, "DD-RSH-CAM": {"method": {"name": "DD-RSH-CAM supercell at one k-point, with the atoms relaxed from where r²SCAN left them after a search in PBEsol, and also from where the other hybrid did, and corrected for its size", "program": "Our DFT code, after the semilocal runs in VASP 6.6.1, with our own scripts for the search, the relaxations and the size correction", "known_error": "As it's run here, against 31 measured levels of 4d and 5d metals on a site (21 in Si or Ge), this method was 0.17 eV off on average, or 13% of the gap (32% at worst), and mostly too high, where guessing mid-gap is 25% off. Any that it didn't find in the gap (6) count as at its edge. That passed our mark. It gave no value for 2 more. The tests of the method as it's run here weren't blind: the calculation, and our rules for which values count, were refined after results on those cases had been seen, though nothing was fitted to them."}, "values": {"host_band_gap_eV": 8.52, "stable_charges": null, "transition_levels": [{"charges": "+1/0", "above_valence_band_eV": null, "below_conduction_band_eV": null}, {"charges": "0/-1", "above_valence_band_eV": 3.88, "below_conduction_band_eV": 4.64}, {"charges": "-1/-2", "above_valence_band_eV": 4.32, "below_conduction_band_eV": 4.2}, {"charges": "-2/-4", "above_valence_band_eV": 6.6, "below_conduction_band_eV": 1.92}], "capture_of_a_carrier": {"charge_before": -2, "captures": "hole", "zero_phonon_line_eV": 4.32, "relaxation_energy_eV": 1.64, "mean_phonon_energy_meV": 42, "huang_rhys_factor": 39.1, "classical_barrier_to_nonradiative_capture_eV": 1.1, "emission_peak_if_radiative_eV": 2.68, "emission_width_at_300_K_eV": 0.75}}}}, "formation_energy_from_the_elements_in_mid_gap": {"about": "The guest comes from its element at 0 K, and any atom that it replaces returns to its own, so no compound limits their chemical potentials. The Fermi level is in the middle of HSE06's gap, and each method has its own lowest charge there. The elements have r²SCAN's structures and magnetic orders in each method, but for weak moments and moves worth under 0.05 eV, and any change that r²SCAN found in a larger supercell is added in each. Unless it's noted otherwise, the r²SCAN and rev-vdW-DF2 values are VASP's, shifted by our DFT code's difference from it on single points in r²SCAN. The HSE06 value comes from the same code and supercells as its levels, with no dispersion forces. The rev-vdW-DF2 value comes from single points in VASP on r²SCAN's structures and spins, at each charge within 0.5 eV of the lowest in r²SCAN. HSE06's and rev-vdW-DF2's formation energies haven't been checked against measurements.", "r²SCAN": {"program": "VASP, shifted towards our DFT code", "charge": -2, "energy_eV": 10.87}, "HSE06": {"no_value": "It isn't settled in this method."}, "rev-vdW-DF2": {"program": "VASP, shifted towards our DFT code", "charge": -2, "energy_eV": 10.38}, "agreement": {"on_the_sign": "they agree", "spread_eV": 0.49, "spread_as_percent_of_the_mean_size": 5}}, "explaining_quantities": {"about": "These are for the first supercell, and the charges that came out stable, except those whose energy is only an estimate. Each functional relaxes from the last one's structure, and stops once it's predicted to gain under 8 meV more (16 in r²SCAN, after its first step), so distances may be a few hundredths of an Å off its own minimum, or still the last one's. One k-point can split bonds that should be equal, by as much as 6% for a soft centre in a narrow gap, and so a splitting of that size doesn't show a real distortion. A guest's move off its site may be false too. Orbitals are Kohn–Sham ones at the supercell's one k-point, which misses the band edges, and count from that functional's own valence-band top with no correction for the cell's charge, so they aren't transition levels. The nearest atoms needn't all be bonded.", "host_band_edges_on_r²SCAN's_structure_with_the_mean_potentials_aligned": {"r²SCAN": {"valence_band_top_eV": 0.0, "conduction_band_bottom_eV": 5.5}, "HSE06": {"valence_band_top_eV": -0.74, "conduction_band_bottom_eV": 5.89}}, "host_static_permittivity_in_r²SCAN_principal_values": [11.8, 12.6, 12.6], "r²SCAN": {"moments_and_shares": "within VASP's atomic spheres", "nearest_atoms_of_the_replaced_atom_Å": {"O": [2.26, 2.26, 2.26, 2.27], "F": [2.42, 2.43, 2.43, 2.43]}, "by_charge": {"+4": {"is_settled": false, "nearest_atoms_Å": {"O": [1.95, 1.97, 2.23, 2.84], "F": [2.1, 2.11, 2.73, 2.75]}, "guest_off_its_site_Å": 0.12, "largest_move_of_a_host_atom_Å": 0.93, "the_cell's_moment_μB": 2, "moment_on_the_guest_μB": 0.27, "highest_filled_orbital": {"eV": -0.03, "percent_on_the_guest": 0}, "lowest_empty_orbital": {"eV": 0.45, "percent_on_the_guest": 1}}, "+3": {"is_settled": false, "nearest_atoms_Å": {"O": [1.95, 1.97, 2.24, 3.01], "F": [2.09, 2.12, 2.7, 2.77]}, "guest_off_its_site_Å": 0.13, "largest_move_of_a_host_atom_Å": 1.2, "the_cell's_moment_μB": 1, "moment_on_the_guest_μB": 0.26, "highest_filled_orbital": {"eV": 0.05, "percent_on_the_guest": 3}, "lowest_empty_orbital": {"eV": 1.13, "percent_on_the_guest": 34}}, "+1": {"is_settled": false, "nearest_atoms_Å": {"O": [1.94, 1.98, 1.98, 3.18], "F": [2.04, 3.16], "Y": [3.15, 3.16]}, "guest_off_its_site_Å": 1.0, "largest_move_of_a_host_atom_Å": 0.19, "the_cell's_moment_μB": 1, "moment_on_the_guest_μB": 0.01, "highest_filled_orbital": {"eV": -0.04, "percent_on_the_guest": 2}, "lowest_empty_orbital": {"eV": 1.08, "percent_on_the_guest": 2}}, "0": {"nearest_atoms_Å": {"O": [1.94, 1.98, 1.98], "F": [2.04, 3.17], "Y": [3.14, 3.17, 3.24]}, "guest_off_its_site_Å": 0.99, "largest_move_of_a_host_atom_Å": 0.2, "the_cell's_moment_μB": 0, "highest_filled_orbital": {"eV": 0.18, "percent_on_the_guest": 2}, "lowest_empty_orbital": {"eV": 2.56, "percent_on_the_guest": 49}}, "-1": {"nearest_atoms_Å": {"O": [2.04, 2.04, 2.17, 3.1], "F": [2.37, 3.09], "Y": [3.13, 3.14]}, "guest_off_its_site_Å": 0.88, "largest_move_of_a_host_atom_Å": 0.29, "the_cell's_moment_μB": 1, "moment_on_the_guest_μB": 0.48, "highest_filled_orbital": {"eV": 1.37, "percent_on_the_guest": 51}, "lowest_empty_orbital": {"eV": 2.61, "percent_on_the_guest": 55}}, "-2": {"nearest_atoms_Å": {"O": [2.03, 2.03, 2.62], "F": [2.7, 3.03], "Y": [3.1, 3.12, 3.12]}, "guest_off_its_site_Å": 0.92, "largest_move_of_a_host_atom_Å": 0.75, "the_cell's_moment_μB": 0, "highest_filled_orbital": {"eV": 1.45, "percent_on_the_guest": 53}, "lowest_empty_orbital": {"eV": 5.64, "percent_on_the_guest": 8}}, "-4": {"nearest_atoms_Å": {"O": [2.99, 3.01, 3.16], "F": [2.73, 2.73, 3.04], "Y": [2.86, 2.93, 2.94]}, "guest_off_its_site_Å": 1.08, "largest_move_of_a_host_atom_Å": 1.99, "the_cell's_moment_μB": 0, "highest_filled_orbital": {"eV": 1.95, "percent_on_the_guest": 42}, "lowest_empty_orbital": {"eV": 5.45, "percent_on_the_guest": 14}}}}, "HSE06": {"moments_and_shares": "Hirshfeld's and Voronoi's, in our DFT code", "nearest_atoms_of_the_replaced_atom_Å": {"O": [2.26, 2.26, 2.26, 2.26], "F": [2.43, 2.43, 2.43, 2.43]}, "by_charge": {"+4": {"is_settled": false, "nearest_atoms_Å": {"O": [1.93, 1.96, 2.27, 2.86], "F": [2.06, 2.1, 2.74, 2.76]}, "guest_off_its_site_Å": 0.11, "largest_move_of_a_host_atom_Å": 0.94, "the_cell's_moment_μB": 2, "moment_on_the_guest_μB": 0.24, "highest_filled_orbital": {"eV": -0.05, "percent_on_the_guest": 0}, "lowest_empty_orbital": {"eV": 2.17, "percent_on_the_guest": 7}}, "+3": {"is_settled": false, "nearest_atoms_Å": {"O": [1.93, 1.95, 2.28, 3.08], "F": [2.05, 2.1, 2.72, 2.77]}, "guest_off_its_site_Å": 0.12, "largest_move_of_a_host_atom_Å": 1.3, "the_cell's_moment_μB": 1, "moment_on_the_guest_μB": 0.23, "highest_filled_orbital": {"eV": 0.14, "percent_on_the_guest": 2}, "lowest_empty_orbital": {"eV": 2.37, "percent_on_the_guest": 24}}, "+2": {"is_settled": false, "nearest_atoms_Å": {"O": [1.9, 1.98, 1.99, 2.61], "F": [1.97, 2.78, 3.08, 3.11]}, "guest_off_its_site_Å": 0.8, "largest_move_of_a_host_atom_Å": 1.7, "the_cell's_moment_μB": 0, "highest_filled_orbital": {"eV": 0.0, "percent_on_the_guest": 8}, "lowest_empty_orbital": {"eV": 3.75, "percent_on_the_guest": 44}}, "+1": {"is_settled": false, "nearest_atoms_Å": {"O": [1.93, 1.96, 1.96, 3.16], "F": [2.01, 3.2], "Y": [3.14, 3.15]}, "guest_off_its_site_Å": 1.02, "largest_move_of_a_host_atom_Å": 0.19, "the_cell's_moment_μB": 1, "moment_on_the_guest_μB": 0.01, "highest_filled_orbital": {"eV": -0.06, "percent_on_the_guest": 0}, "lowest_empty_orbital": {"eV": 2.39, "percent_on_the_guest": 1}}, "0": {"is_settled": false, "nearest_atoms_Å": {"O": [1.93, 1.96, 1.96], "F": [2.02, 3.19], "Y": [3.15, 3.16, 3.23]}, "guest_off_its_site_Å": 1.01, "largest_move_of_a_host_atom_Å": 0.21, "the_cell's_moment_μB": 0, "highest_filled_orbital": {"eV": 0.26, "percent_on_the_guest": 2}, "lowest_empty_orbital": {"eV": 4.15, "percent_on_the_guest": 43}}, "-1": {"is_settled": false, "nearest_atoms_Å": {"O": [2.04, 2.04, 2.15, 3.09], "F": [2.38, 3.1], "Y": [3.14, 3.14]}, "guest_off_its_site_Å": 0.86, "largest_move_of_a_host_atom_Å": 0.29, "the_cell's_moment_μB": 1, "moment_on_the_guest_μB": 0.51, "highest_filled_orbital": {"eV": 1.45, "percent_on_the_guest": 43}, "lowest_empty_orbital": {"eV": 3.95, "percent_on_the_guest": 49}}, "-2": {"is_settled": false, "nearest_atoms_Å": {"O": [2.02, 2.03, 2.6], "F": [2.7, 3.04], "Y": [3.1, 3.11, 3.14]}, "guest_off_its_site_Å": 0.89, "largest_move_of_a_host_atom_Å": 0.74, "the_cell's_moment_μB": 0, "highest_filled_orbital": {"eV": 1.54, "percent_on_the_guest": 47}, "lowest_empty_orbital": {"eV": 6.72, "percent_on_the_guest": 9}}, "-4": {"is_settled": false, "nearest_atoms_Å": {"O": [3.01, 3.03, 3.14], "F": [2.75, 2.75, 3.08], "Y": [2.85, 2.93, 2.94]}, "guest_off_its_site_Å": 1.09, "largest_move_of_a_host_atom_Å": 1.97, "the_cell's_moment_μB": 0, "highest_filled_orbital": {"eV": 2.37, "percent_on_the_guest": 44}, "lowest_empty_orbital": {"eV": 6.43, "percent_on_the_guest": 18}}}}, "DD-RSH-CAM": {"moments_and_shares": "Hirshfeld's and Voronoi's, in our DFT code", "nearest_atoms_of_the_replaced_atom_Å": {"O": [2.26, 2.26, 2.26, 2.26], "F": [2.43, 2.43, 2.43, 2.43]}, "by_charge": {"+4": {"is_settled": false, "nearest_atoms_Å": {"O": [1.92, 1.95, 2.49, 2.84], "F": [2.04, 2.08, 2.76, 2.8]}, "guest_off_its_site_Å": 0.14, "largest_move_of_a_host_atom_Å": 0.97, "the_cell's_moment_μB": 2, "moment_on_the_guest_μB": 0.08, "highest_filled_orbital": {"eV": -0.07, "percent_on_the_guest": 0}, "lowest_empty_orbital": {"eV": 4.84, "percent_on_the_guest": 5}}, "+3": {"is_settled": false, "nearest_atoms_Å": {"O": [1.92, 1.94, 2.51, 3.05], "F": [2.03, 2.08, 2.75, 2.83]}, "guest_off_its_site_Å": 0.16, "largest_move_of_a_host_atom_Å": 1.3, "the_cell's_moment_μB": 1, "moment_on_the_guest_μB": 0.07, "highest_filled_orbital": {"eV": 0.08, "percent_on_the_guest": 1}, "lowest_empty_orbital": {"eV": 4.89, "percent_on_the_guest": 10}}, "+2": {"is_settled": false, "nearest_atoms_Å": {"O": [1.9, 1.98, 1.98, 2.6], "F": [1.96, 2.85, 3.14, 3.17]}, "guest_off_its_site_Å": 0.82, "largest_move_of_a_host_atom_Å": 1.74, "the_cell's_moment_μB": 0, "highest_filled_orbital": {"eV": -0.01, "percent_on_the_guest": 1}, "lowest_empty_orbital": {"eV": 5.79, "percent_on_the_guest": 45}}, "+1": {"is_settled": false, "nearest_atoms_Å": {"O": [1.91, 1.96, 1.96, 3.19], "F": [2.0], "Y": [3.13, 3.14, 3.22]}, "guest_off_its_site_Å": 1.04, "largest_move_of_a_host_atom_Å": 0.23, "the_cell's_moment_μB": 1, "moment_on_the_guest_μB": 0.01, "highest_filled_orbital": {"eV": -0.05, "percent_on_the_guest": 0}, "lowest_empty_orbital": {"eV": 5.13, "percent_on_the_guest": 2}}, "0": {"is_settled": false, "nearest_atoms_Å": {"O": [1.9, 1.95, 1.95], "F": [2.0], "Y": [3.12, 3.14, 3.21, 3.21]}, "guest_off_its_site_Å": 1.05, "largest_move_of_a_host_atom_Å": 0.25, "the_cell's_moment_μB": 0, "highest_filled_orbital": {"eV": 0.16, "percent_on_the_guest": 1}, "lowest_empty_orbital": {"eV": 6.32, "percent_on_the_guest": 44}}, "-1": {"is_settled": false, "nearest_atoms_Å": {"O": [2.04, 2.04, 2.14, 3.11], "F": [2.39, 3.12], "Y": [3.14, 3.15]}, "largest_move_of_a_host_atom_Å": 0.29, "the_cell's_moment_μB": 1, "moment_on_the_guest_μB": 0.53, "highest_filled_orbital": {"eV": 1.34, "percent_on_the_guest": 41}, "lowest_empty_orbital": {"eV": 6.14, "percent_on_the_guest": 50}}, "-2": {"is_settled": false, "nearest_atoms_Å": {"O": [2.04, 2.04, 2.59], "F": [2.68, 3.06], "Y": [3.13, 3.14, 3.16]}, "guest_off_its_site_Å": 0.86, "largest_move_of_a_host_atom_Å": 0.71, "the_cell's_moment_μB": 0, "highest_filled_orbital": {"eV": 1.82, "percent_on_the_guest": 48}, "lowest_empty_orbital": {"eV": 8.65, "percent_on_the_guest": 7}}, "-4": {"is_settled": false, "nearest_atoms_Å": {"O": [3.03, 3.05, 3.16], "F": [2.77, 2.77, 3.1], "Y": [2.87, 2.96, 2.97]}, "guest_off_its_site_Å": 1.06, "largest_move_of_a_host_atom_Å": 1.96, "the_cell's_moment_μB": 0, "highest_filled_orbital": {"eV": 2.94, "percent_on_the_guest": 47}, "lowest_empty_orbital": {"eV": 8.21, "percent_on_the_guest": 18}}}}}, "structure": {"host": {"relaxed_in": "r²SCAN", "relaxed_by": "our DFT code", "cell": {"a": 3.796, "c": 18.899}, "sites": [["Y", "6c", 0, 0, 0.2415], ["O", "6c", 0, 0, 0.1213], ["F", "6c", 0, 0, 0.3695]], "starting_structure": "a measured one from the Crystallography Open Database"}, "defect_in_r²SCAN": {"supercell_vectors_Å": [[7.592, -6.575, 0.0], [-7.592, -2.192, 6.3], [-1.898, -7.671, -6.3]], "the_16_nearest_atoms_from_the_guest_by_charge_Å": {"+4, not settled": [["O", 0.02, -1.92, -0.36], ["O", 0.05, 0.16, -1.97], ["F", 0.33, 2.01, 0.52], ["F", -0.03, 0.01, 2.11], ["O", -1.89, 1.1, -0.42], ["F", 2.18, -1.08, 1.24], ["F", -2.12, -1.19, 1.27], ["O", 2.54, 0.74, -1.01], ["Y", 0.05, -2.13, -2.73], ["Y", -1.95, 1.14, -2.77], ["Y", 1.76, 1.35, -3.03], ["Y", -1.94, -3.22, 0.18], ["Y", 2.0, -3.21, 0.19], ["Y", -1.78, 3.35, 0.09], ["Y", -3.81, 0.02, 0.14], ["O", 3.53, 0.26, -1.84]], "+3, not settled": [["O", -0.02, -1.92, -0.35], ["O", 0.02, 0.15, -1.97], ["F", 0.32, 2.0, 0.5], ["F", -0.04, 0.01, 2.12], ["O", -1.9, 1.11, -0.42], ["F", 2.15, -1.07, 1.24], ["F", -2.16, -1.18, 1.28], ["O", 2.71, 0.61, -1.16], ["Y", 0.02, -2.12, -2.73], ["Y", -1.95, 1.17, -2.77], ["Y", 1.83, 1.3, -2.99], ["Y", 1.99, -3.2, 0.18], ["Y", -1.96, -3.21, 0.2], ["Y", -1.8, 3.36, 0.09], ["Y", -3.83, 0.02, 0.13], ["Y", 1.97, 3.52, 0.1]], "+1, not settled": [["O", -0.73, 0.42, -1.75], ["O", 1.18, 1.59, -0.09], ["O", -0.77, -1.82, -0.08], ["F", 1.11, -0.63, 1.58], ["Y", -0.76, -1.87, -2.42], ["Y", 1.23, 1.6, -2.43], ["F", -0.74, 0.46, 3.04], ["O", -2.71, 1.65, -0.16], ["Y", 1.22, -2.95, 0.5], ["Y", 3.16, 0.48, 0.47], ["F", -2.77, -0.72, 1.56], ["F", -0.76, 2.82, 1.6], ["O", 3.06, -1.71, -0.03], ["O", 1.16, -2.86, -1.76], ["O", 3.06, 0.47, -1.81], ["F", 1.11, -0.66, -3.37]], "0": [["O", -0.69, 0.41, -1.77], ["O", -0.77, -1.83, -0.08], ["O", 1.2, 1.58, -0.1], ["F", 1.11, -0.64, 1.58], ["Y", -0.75, -1.86, -2.42], ["Y", 1.24, 1.6, -2.44], ["F", -0.74, 0.45, 3.05], ["Y", 3.17, 0.45, 0.48], ["Y", 1.22, -2.96, 0.5], ["O", -2.8, 1.62, -0.15], ["F", -2.78, -0.76, 1.59], ["F", -0.73, 2.79, 1.6], ["O", 3.06, -1.74, -0.04], ["O", 1.16, -2.87, -1.77], ["O", 3.07, 0.45, -1.8], ["F", 1.13, -0.67, -3.39]], "-1": [["O", -0.69, -1.92, -0.11], ["O", 1.33, 1.55, -0.1], ["O", -0.63, 0.37, -2.04], ["F", 1.46, -0.85, 1.67], ["F", -0.63, 0.38, 3.0], ["O", -2.67, 1.55, -0.16], ["Y", -0.65, -1.88, -2.42], ["Y", 1.3, 1.51, -2.43], ["F", -2.71, -0.82, 1.57], ["F", -0.64, 2.77, 1.59], ["Y", 1.3, -2.95, 0.47], ["Y", 3.21, 0.36, 0.46], ["O", 1.26, -2.91, -1.79], ["O", 3.18, -1.82, -0.12], ["O", 3.16, 0.39, -1.83], ["F", 1.29, -0.76, -3.44]], "-2": [["O", -2.01, 0.26, -0.13], ["O", 2.0, 0.27, -0.14], ["O", -0.01, -0.9, -2.45], ["F", -0.03, 2.04, 1.76], ["F", -0.03, -0.76, 2.93], ["Y", 1.87, 0.24, -2.46], ["Y", -1.89, 0.22, -2.47], ["Y", 1.85, 2.48, 0.42], ["Y", -1.9, 2.47, 0.39], ["O", 0.0, -3.17, -0.26], ["F", 2.07, -2.03, 1.53], ["F", -2.09, -2.04, 1.53], ["O", 1.86, 2.43, -1.84], ["O", -1.89, 2.41, -1.88], ["O", -0.02, 3.62, -0.23], ["F", 0.01, 1.46, -3.53]], "-4": [["O", 0.01, 1.01, -2.46], ["F", -2.26, -0.22, 1.52], ["F", 2.28, -0.24, 1.49], ["Y", 0.02, -1.26, -2.57], ["Y", -1.81, -2.29, 0.15], ["Y", 1.85, -2.28, 0.18], ["O", -2.01, 2.19, -0.32], ["O", 2.04, 2.18, -0.34], ["F", -0.01, 1.08, 2.84], ["O", 0.02, -3.0, -1.01], ["F", 0.01, -3.3, 1.44], ["O", 2.08, -2.17, -2.11], ["O", -2.05, -2.18, -2.15], ["F", -0.01, 3.43, 1.42], ["Y", -1.86, 2.1, -2.53], ["Y", 1.88, 2.1, -2.55]]}}}, "notes": {"on all the methods": ["Charges from +4 to −4 were calculated, in a supercell of 66 atoms whose images lie 10.0 Å apart. There, at one mean-value k-point, away from Γ, VASP relaxed 150 defect structures with PBEsol, and then, with r²SCAN, the best at each charge that the defect held. A relaxation stops, often at its first step in the second functional, once it is predicted to gain under 4 meV more in the first or 8 meV in the second (16 after its first step), and that gain is counted. One that runs out of steps may have up to 50 meV left. The size correction (after Kumagai and Oba) uses a static permittivity of 11.8 to 12.6 by axis. Of the structures in PBEsol, 76 began from random distortions, at charges of +4, +2, +1, 0, −1, −2 and −4, and eleven of these came to no usable end. Where PBEsol left other forms near the best there, the lowest few were relaxed in r²SCAN too. Last, 19 in PBEsol began from the best structure of a nearby charge. That stage, with its finds carried to nearby charges, lowered the first supercell's own state by 0.55 eV at +4 and 1.14 eV at +3.", "With r²SCAN, VASP also ran the states that are stable or nearly so in a larger supercell, of 132 atoms whose images lie 12.8 Å apart, but not every run there finished and came to rest. So they all keep the first cell's energies.", "An electron that might trap itself beside it wasn't sought.", "Only the nearest neighbours are listed, so longer bonds may be left out.", "Every value leaves out spin–orbit coupling, which in r²SCAN hardly changes the host's gap. It is strong in the 5d shell of Au, so any level or spin that involves that shell is less sure.", "The host was relaxed with its symmetry kept. On a coarser k-mesh that both codes took, VASP's gap with the supercell's PAW files differs from our DFT code's in HSE06 by −0.002 eV (+0.0%), and in DD-RSH-CAM by +0.013 eV (+0.2%).", "DD-RSH-CAM's share of exact exchange comes from the electronic permittivity in r²SCAN, and wasn't made self-consistent. Fitted to the screening in the random-phase approximation on r²SCAN's bands, its inverse range is 1.47 Å⁻¹.", "The search can still miss a lower structure. In 91 settled defects of a random sample, twelve further random starting structures at each charge that they held lowered the least energy at some Fermi level by over 0.1 eV in 11, in r²SCAN's first supercell. The median of those falls was 0.4 eV (17% of the gap), and the largest 1.9 eV. Counting unstable charges too, 27 of 424 states fell by over 0.1 eV. This record's values include no such further random structures.", "To scale any error here, 0.1 eV is 1.5% of this crystal's gap in HSE06. The tests and other runs of ours that the methods' notes cite mostly used earlier builds of the programs."], "on r²SCAN": ["Aligned by the mean electrostatic potential, HSE06's valence-band top lies 0.74 eV below r²SCAN's, and its conduction-band bottom 0.39 eV above r²SCAN's, whose gap is 5.50 eV with the supercell's settings. Unless it is said below, a deep level stays put while those edges move, so its depth changes by that edge's shift.", "The level (−2/−4) takes more than one electron at once (negative U), and there the charge −3 lies 1.01 eV higher.", "At a charge of 0, it has 3 O at 1.94 to 1.98 Å and 1 F at 2.04 Å, where Y had 4 O at 2.26 Å and 4 F at 2.43 Å (of which 1 O is now 3.24 Å away and 3 F are now 3.17 to 3.30 Å away), and lies 1.0 Å off the site. At a charge of −1, with one unpaired electron and 78% of the atoms' spin on one Au and one O, it has 3 O at 2.04 to 2.17 Å and 1 F at 2.37 Å, where Y had 4 O at 2.26 Å and 4 F at 2.43 Å (of which 1 O is now 3.10 Å away and 3 F are now 3.09 to 3.26 Å away), and lies 0.9 Å off the site. At a charge of +1, with one unpaired electron and 71% of the atoms' spin on one O, it has 3 O at 1.94 to 1.98 Å and 1 F at 2.04 Å, where Y had 4 O at 2.26 Å and 4 F at 2.43 Å (of which 1 O is now 3.18 Å away and 3 F are now 3.16 to 3.33 Å away), and lies 1.0 Å off the site. At a charge of −2, it has 2 O at 2.03 Å, where Y had 4 O at 2.26 Å and 4 F at 2.43 Å (of which 2 O are now 2.62 to 3.18 Å away and 4 F are now 2.70 to 3.30 Å away), and lies 0.9 Å off the site, and one F atom has moved 0.7 Å away from the defect's site. At a charge of +3, with one unpaired electron and 78% of the atoms' spin on one O and one Au, it has 3 O at 1.95 to 2.24 Å and 2 F at 2.09 to 2.12 Å, where Y had 4 O at 2.26 Å and 4 F at 2.43 Å (of which 1 O is now 3.01 Å away and 2 F are now 2.70 to 2.77 Å away), and one O atom has moved 1.2 Å away from the defect's site, and two O have formed a bond of 1.50 Å.", "At a charge of +2 it or the atoms near it can rearrange, but the best such structure that was found misses being stable by 0.02 eV where it comes nearest: it has 3 O at 1.92 to 2.00 Å and 1 F at 2.00 Å, where Y had 4 O at 2.26 Å and 4 F at 2.43 Å (of which 1 O is now 2.64 Å away and 3 F are now 2.76 to 3.10 Å away), and lies 0.8 Å off the site, and one O atom has moved 1.7 Å off its site, and two O have formed a bond of 1.48 Å.", "At a charge of −1 the defect can capture an electron from the conduction-band bottom, which frees 3.49 eV. The atoms then move, by 3.5 amu^½ Å in mass-weighted distance, and give 1.67 eV to phonons, so the emission peaks at 1.82 eV. Of that relaxation, 0.44 eV is the correction for the cell's size, mostly for the ions' polarisation beyond it. The motion and its forces are only those within the cell. By the forces that set off that motion, the phonons' mean energy is 53 meV, and so the Huang–Rhys factor is 32. That makes the band 0.70 eV wide at half its height in the cold, and 0.80 eV at 300 K. The two states' parabolas cross 0.49 eV up, which is the classical barrier to capture without light. Any error in HSE06's gap passes into these energies. Stiff modes rule the phonons' mean energy, so the Huang–Rhys factor is a lower bound. This isn't the light of a transition within Au's own d or f shells, which wasn't calculated. The electron is taken from its band's edge, though by this method it first traps itself in this crystal, by perhaps 0.66 eV, which would lower the zero-phonon line by as much. In our tests of an earlier version of this method in GaN, emission peaks were 0.15 to 0.9 eV too low, or 4 to 26% of its gap.", "Where Au has a partly filled d or f shell, its levels are less sure, since r²SCAN misplaces such a shell.", "At a charge of +3, but for the move of the valence-band top to HSE06's, holes are bound hardly more deeply than in the perfect crystal, if at all, and may lie on the host. So that charge isn't counted. At a charge of +1, but for the move of the valence-band top to HSE06's, holes are bound hardly more deeply than in the perfect crystal, if at all, and may lie on the host. So that charge isn't counted. Whether a charge more positive than 0 is stable isn't known, since that turns on an energy that this method can't give.", "These numbers aren't settled, and are only for information. With the Fermi level at the valence-band top, the formation energy came out at 0.84 eV at a charge of +4, 0.95 eV at +3, 1.57 eV at +2 and 2.15 eV at +1. Counted from the valence-band top, the runs put the level (+4/+3) at 0.10 eV, the level (+3/+1) at 0.60 eV and the level (+1/0) at 1.11 eV.", "With the Fermi level at the valence-band top, the formation energy is 15.40 eV at a charge of −3. By these runs that charge is never stable.", "F₂ and O₂ are taken as no richer than at 1000 K and 1 bar, and all else is at 0 K. With the Fermi level less than 2.02 eV below the conduction-band bottom its energy is below zero, so it would form until it had pushed the Fermi level back.", "The size correction reaches 2.1 eV, so the energy at a charge of −4 is less sure. Its structure at a charge of −4 isn't described here, and may differ by bonds that are broken or made. HSE06 often makes so wide a gap too narrow, by a few tenths of an eV or, in the widest, by over 2 eV, so levels may lie further from one edge or both than is given, and one just inside the true gap may be missed. The edges' error also passes into the formation energies of charged states, and of those with a shallow or localised carrier.", "The chemical potentials rest on energies at 0 K in r²SCAN, by our DFT code, of the elements, the host and any competing phases, each relaxed within its symmetry and searched for lower magnetic states in small cells. Those phases were picked from lists of known and predicted crystals by earlier calculations and learned potentials' estimates, so one may have been missed. Unmeasured cells that seem to be only the host with a little of the guest weren't counted.", "The potentials depend on a compound of which our lists have no measured structure. If it isn't really so stable, the defect would usually cost less."], "on HSE06": ["Our DFT code then relaxed the perfect cell and eleven of the defect's structures in HSE06, on the same lattice. The perfect cell's atoms moved by up to 0.01 Å, which gained 0.02 eV, and the defect's structures were given the same moves beforehand. The valence-band top and the gap of 6.64 eV are HSE06's by our DFT code for the crystal's own cell, whose atoms were relaxed likewise, but on a k-mesh and with its symmetry kept. That hardly changed the gap.", "The study in r²SCAN has these doubts. At a charge of +3, but for the move of the valence-band top to HSE06's, holes are bound hardly more deeply than in the perfect crystal, if at all, and may lie on the host. So that charge isn't counted. At a charge of +1, but for the move of the valence-band top to HSE06's, holes are bound hardly more deeply than in the perfect crystal, if at all, and may lie on the host. So that charge isn't counted. Whether a charge more positive than 0 is stable isn't known, since that turns on an energy that this method can't give. The hybrid started only from its structures and what those became in the other hybrid, so a level beside a charge of +3 and +1 isn't settled here either.", "At a charge of +3, some of the holes are in a bond between the host's own O atoms. In HSE06 the lowest such bond that we found in the perfect crystal, calculated likewise, has its own level (+2/0) 0.91 eV above the valence-band top. The defect's state in HSE06 lies 0.42 eV higher than it would with such holes in such bonds far away (by that bond's energy in the first supercell), so that method counts no charge from +3 up. Whether a charge more positive than +2 is stable isn't known.", "At each structure's end our DFT code searched for a lower electronic state, with the net spin free. The atoms were held in that search, so it can miss a state that is lower only once they have moved. For the states that count it found none more than 0.03 eV lower.", "At a charge of +3 the defect was also relaxed from the structure and spin that it has in DD-RSH-CAM, which gave the state that counts, whose gain on relaxing is from there.", "As the Fermi level rises through the gap, the defect's charge seems to go from +4 to +3, then +2, then +1, then 0, then −1, then −2, then −4. (+4/+3) isn't settled, and came out 0.17 eV above the valence-band top and 6.47 eV below the conduction-band bottom. (+3/+2) isn't settled, and came out 0.45 eV above the valence-band top and 6.19 eV below the conduction-band bottom. (+2/+1) isn't settled, and came out 0.94 eV above the valence-band top and 5.70 eV below the conduction-band bottom. (+1/0) isn't settled, and came out 1.07 eV above the valence-band top and 5.56 eV below the conduction-band bottom. (0/−1) lies 2.89 eV above the valence-band top and 3.75 eV below the conduction-band bottom. (−1/−2) lies 3.11 eV above the valence-band top and 3.53 eV below the conduction-band bottom. (−2/−4) lies 5.32 eV above the valence-band top and 1.32 eV below the conduction-band bottom. It takes more than one electron at once (negative U), and there the charge −3 lies 0.93 eV higher.", "Counting from the valence-band top, the study from r²SCAN's energies, in the same gap, has (+4/+3) at 0.10 eV; (+3/+1) at 0.60 eV; (+1/0) at 1.11 eV; (0/−1) at 2.84 eV; (−1/−2) at 3.15 eV; (−2/−4) at 5.15 eV. Not all of that study's levels are settled.", "At a charge of 0, it has 3 O at 1.93 to 1.96 Å and 1 F at 2.02 Å, where Y had 4 O at 2.26 Å and 4 F at 2.43 Å (of which 1 O is now 3.28 Å away and 3 F are now 3.19 to 3.32 Å away), and lies 1.0 Å off the site. At a charge of +1, with one unpaired electron and 82% of the atoms' spin on one O, it has 3 O at 1.93 to 1.96 Å and 1 F at 2.01 Å, where Y had 4 O at 2.26 Å and 4 F at 2.43 Å (of which 1 O is now 3.16 Å away and 3 F are now 3.20 to 3.35 Å away), and lies 1.0 Å off the site. At a charge of −1, with one unpaired electron and 77% of the atoms' spin on one Au and one O, it has 3 O at 2.04 to 2.15 Å and 1 F at 2.38 Å, where Y had 4 O at 2.26 Å and 4 F at 2.43 Å (of which 1 O is now 3.09 Å away and 3 F are now 3.10 to 3.24 Å away), and lies 0.9 Å off the site. At a charge of +2, it has 3 O at 1.90 to 1.99 Å and 1 F at 1.97 Å, where Y had 4 O at 2.26 Å and 4 F at 2.43 Å (of which 1 O is now 2.61 Å away and 3 F are now 2.78 to 3.11 Å away), and lies 0.8 Å off the site, and one O atom has moved 1.7 Å off its site, and two O have formed a bond of 1.46 Å. At a charge of −2, it has 2 O at 2.03 Å, where Y had 4 O at 2.26 Å and 4 F at 2.43 Å (of which 2 O are now 2.60 to 3.18 Å away and 4 F are now 2.70 to 3.29 Å away), and lies 0.9 Å off the site, and one F atom has moved 0.7 Å away from the defect's site.", "The defect's own relaxation in HSE06 gained 0.12 eV at +4, 0.10 eV at +3, 0.04 eV at +2, 0.04 eV at +1, 0.02 eV at 0, 0.01 eV at −1, 0.01 eV at −2, 0.01 eV at −3 and 0.01 eV at −4.", "At a charge of −1 the defect can capture an electron from the conduction-band bottom, which frees 3.53 eV. The atoms then move, by 3.5 amu^½ Å in mass-weighted distance, and give 1.76 eV to phonons, so the emission peaks at 1.76 eV. Of that relaxation, 0.48 eV is the correction for the cell's size, mostly for the ions' polarisation beyond it. The motion and its forces are only those within the cell. By the forces that set off that motion, the phonons' mean energy is 56 meV, and so the Huang–Rhys factor is 32. That makes the band 0.74 eV wide at half its height in the cold, and 0.83 eV at 300 K. The two states' parabolas cross 0.44 eV up, which is the classical barrier to capture without light. Any error in HSE06's gap passes into these energies. Stiff modes rule the phonons' mean energy, so the Huang–Rhys factor is a lower bound. This isn't the light of a transition within Au's own d or f shells, which wasn't calculated. This hybrid's light, as it's calculated here, wasn't checked against measurement.", "Where Au has a partly filled d or f shell, its levels are less sure, since its starting structures and spins come from semilocal functionals, and a hybrid too can misplace such a shell. That near the valence-band top, and at so high a charge, (+4/+3) may not lie in the gap at all, given the error of the correction for the cell's size.", "The charge −1 is stable by only 0.11 eV, which is within this method's error, so it may not be stable at all. HSE06 often makes so wide a gap too narrow, by a few tenths of an eV or, in the widest, by over 2 eV, so levels may lie further from one edge or both than is given, and one just inside the true gap may be missed.", "The search can miss holes that are trapped on separate anions, and the hybrid was given a further start for them only where its notes say so, on one choice of atoms. So a state with several holes may lie lower than any here, by some tenths of an eV or more, which would move or add levels on the valence band's side.", "At a charge of +2, some of the holes are in a bond between the host's own O atoms. In HSE06 the lowest such bond that we found in the perfect crystal, calculated likewise, has its own level (+2/0) 0.91 eV above the valence-band top."], "on DD-RSH-CAM": ["Our DFT code then relaxed the perfect cell and eleven of the defect's structures in DD-RSH-CAM, on the same lattice. The perfect cell's atoms moved by up to 0.01 Å, which gained 0.02 eV, and the defect's structures were given the same moves beforehand. The valence-band top and the gap of 8.52 eV are DD-RSH-CAM's by our DFT code for the crystal's own cell, whose atoms were relaxed likewise, but on a k-mesh and with its symmetry kept. That hardly changed the gap. DD-RSH-CAM's share of exact exchange falls from 100% at short range to 31% at long range, which is the inverse of the crystal's electronic permittivity, and is half way between at 0.3 Å.", "The study in r²SCAN has these doubts. At a charge of +3, but for the move of the valence-band top to HSE06's, holes are bound hardly more deeply than in the perfect crystal, if at all, and may lie on the host. So that charge isn't counted. At a charge of +1, but for the move of the valence-band top to HSE06's, holes are bound hardly more deeply than in the perfect crystal, if at all, and may lie on the host. So that charge isn't counted. Whether a charge more positive than 0 is stable isn't known, since that turns on an energy that this method can't give. The hybrid started only from its structures and what those became in the other hybrid, so a level beside a charge of +3 and +1 isn't settled here either.", "At a charge of +2, some of the holes are in a bond between the host's own O atoms. In DD-RSH-CAM the lowest such bond that we found in the perfect crystal, calculated likewise, has its own level (+2/0) 2.20 eV above the valence-band top. The defect's state in DD-RSH-CAM lies only 0.13 eV lower than it would with such holes in such bonds far away (by that bond's energy in the first supercell), so they are taken as the host's, and that method counts no charge from +2 up. Whether a charge more positive than +1 is stable isn't known.", "At each structure's end our DFT code searched for a lower electronic state, with the net spin free. The atoms were held in that search, so it can miss a state that is lower only once they have moved. For the states that count it found none more than 0.03 eV lower.", "At a charge of +3 the defect was also relaxed from the structure and spin that it has in HSE06, which gave no clearly lower state that it holds tightly.", "As the Fermi level rises through the gap, the defect's charge seems to go from +4 to +3, then +2, then +1, then 0, then −1, then −2, then −4. (+4/+3) isn't settled, and came out 1.46 eV above the valence-band top and 7.06 eV below the conduction-band bottom. (+3/+2) isn't settled, and came out 1.75 eV above the valence-band top and 6.78 eV below the conduction-band bottom. (+2/+1) isn't settled, and came out 1.94 eV above the valence-band top and 6.58 eV below the conduction-band bottom. (+1/0) isn't settled, and came out 2.58 eV above the valence-band top and 5.95 eV below the conduction-band bottom. (0/−1) lies 3.88 eV above the valence-band top and 4.64 eV below the conduction-band bottom. (−1/−2) lies 4.32 eV above the valence-band top and 4.20 eV below the conduction-band bottom. (−2/−4) lies 6.60 eV above the valence-band top and 1.92 eV below the conduction-band bottom. It takes more than one electron at once (negative U), and there the charge −3 lies 0.82 eV higher.", "Counting from the valence-band top, the study from r²SCAN's energies, in HSE06's gap of 6.6 eV, has (+4/+3) at 0.10 eV; (+3/+1) at 0.60 eV; (+1/0) at 1.11 eV; (0/−1) at 2.84 eV; (−1/−2) at 3.15 eV; (−2/−4) at 5.15 eV. That puts (+4/+3) 6.54 eV, (+3/+1) 6.04 eV, (+1/0) 5.53 eV, (0/−1) 3.80 eV, (−1/−2) 3.49 eV and (−2/−4) 1.49 eV below HSE06's conduction-band bottom. Not all of that study's levels are settled.", "At a charge of 0, it has 3 O at 1.90 to 1.95 Å and 1 F at 2.00 Å, where Y had 4 O at 2.26 Å and 4 F at 2.43 Å (of which 1 O is now 3.34 Å away and 3 F are now 3.27 to 3.39 Å away), and lies 1.0 Å off the site. At a charge of +1, with one unpaired electron and 88% of the atoms' spin on one O, it has 3 O at 1.91 to 1.96 Å and 1 F at 2.00 Å, where Y had 4 O at 2.26 Å and 4 F at 2.43 Å (of which 1 O is now 3.19 Å away and 3 F are now 3.25 to 3.40 Å away), and lies 1.0 Å off the site. At a charge of −1, with one unpaired electron and 79% of the atoms' spin on one Au and one O, it has 3 O at 2.04 to 2.14 Å and 1 F at 2.39 Å, where Y had 4 O at 2.26 Å and 4 F at 2.43 Å (of which 1 O is now 3.11 Å away and 3 F are now 3.12 to 3.26 Å away), and lies 0.8 Å off the site. At a charge of +2, it has 3 O at 1.90 to 1.98 Å and 1 F at 1.96 Å, where Y had 4 O at 2.26 Å and 4 F at 2.43 Å (of which 1 O is now 2.60 Å away and 3 F are now 2.85 to 3.17 Å away), and lies 0.8 Å off the site, and one O atom has moved 1.7 Å off its site, and two O have formed a bond of 1.43 Å. At a charge of −2, it has 2 O at 2.04 Å, where Y had 4 O at 2.26 Å and 4 F at 2.43 Å (of which 2 O are now 2.59 to 3.20 Å away and 4 F are now 2.68 to 3.30 Å away), and lies 0.9 Å off the site, and one F atom has moved 0.7 Å away from the defect's site.", "The defect's own relaxation in DD-RSH-CAM gained 0.42 eV at +4, 0.27 eV at +3, 0.13 eV at +2, 0.11 eV at +1, 0.06 eV at 0, 0.03 eV at −1, 0.04 eV at −2, 0.09 eV at −3 and 0.05 eV at −4.", "At a charge of −2 the defect can capture a hole from the valence-band top, which frees 4.32 eV. The atoms then move, by 3.6 amu^½ Å in mass-weighted distance, and give 1.64 eV to phonons, so the emission peaks at 2.68 eV. Of that relaxation, 0.46 eV is the correction for the cell's size, mostly for the ions' polarisation beyond it. The motion and its forces are only those within the cell. By the forces that set off that motion, the phonons' mean energy is 42 meV, and so the Huang–Rhys factor is 39. That makes the band 0.62 eV wide at half its height in the cold, and 0.75 eV at 300 K. The two states' parabolas cross 1.1 eV up, which is the classical barrier to capture without light. Any error in DD-RSH-CAM's gap passes into these energies. Stiff modes rule the phonons' mean energy, so the Huang–Rhys factor is a lower bound. This isn't the light of a transition within Au's own d or f shells, which wasn't calculated. This hybrid's light, as it's calculated here, wasn't checked against measurement.", "Where Au has a partly filled d or f shell, its levels are less sure, since its starting structures and spins come from semilocal functionals, and a hybrid too can misplace such a shell.", "In our tests on oxides of Zn, Cd or main-group metals, DD-RSH-CAM's gap was usually wider than the measured one, in nine of them by 0.7 eV on average. So this gap may be too wide, and levels may lie nearer one edge or both than is given.", "The search can miss holes that are trapped on separate anions, and the hybrid was given a further start for them only where its notes say so, on one choice of atoms. So a state with several holes may lie lower than any here, by some tenths of an eV or more, which would move or add levels on the valence band's side.", "No charge more positive than +4 was calculated, though it may reach one, so a level may be missing, and the formation energy too high."]}, "run_times": ["HSE06 single point, with a search for lower states, in our DFT code, 2 runs (66 atoms): 126 to 251 s each on 8 vCPUs (AMD EPYC).", "HSE06 relaxation, with a search for lower states, in our DFT code, 13 runs (66 atoms): 174 to 1,939 s each on 8 vCPUs (AMD EPYC, Intel Xeon).", "HSE06 band edges of the host in our DFT code (6 atoms): 12 s on 16 vCPUs (AMD EPYC).", "HSE06 relaxation of the host's own cell in our DFT code (6 atoms): 43 s on 8 vCPUs (AMD EPYC).", "HSE06 band edges of the host in our DFT code (6 atoms): 22 s on 8 vCPUs (AMD EPYC).", "DD-RSH-CAM single point, with a search for lower states, in our DFT code, 2 runs (66 atoms): 415 to 1,041 s each on 8 vCPUs (AMD EPYC, Intel Xeon).", "DD-RSH-CAM relaxation, with a search for lower states, in our DFT code, 13 runs (66 atoms): 368 to 4,267 s each on 8 vCPUs (AMD EPYC, Intel Xeon).", "DD-RSH-CAM band edges of the host in our DFT code (6 atoms): 27 s on 16 vCPUs (AMD EPYC).", "DD-RSH-CAM relaxation of the host's own cell in our DFT code (6 atoms): 59 s on 8 vCPUs (AMD EPYC).", "DD-RSH-CAM band edges of the host in our DFT code (6 atoms): 104 s on 8 vCPUs (Intel Xeon).", "HSE06 single point of a reference in our DFT code, 2 runs (1 to 2 atoms): 15 to 32 s each on 8 vCPUs (AMD EPYC).", "r²SCAN single point, with a search for lower states, in our DFT code, 8 runs (66 atoms): 31 to 176 s each on 8 vCPUs (AMD EPYC, Intel Xeon).", "r²SCAN single point of a reference in our DFT code, 2 runs (1 to 2 atoms): 7 to 20 s each on 8 vCPUs (AMD EPYC, Intel Xeon).", "G₀W₀ of the host in our DFT code (6 atoms): 42 s on 16 vCPUs (AMD EPYC).", "G₀W₀ of a doped supercell in our DFT code, 2 runs (66 atoms): 51 to 155 s each on 16 vCPUs (AMD EPYC, Intel Xeon)."]}